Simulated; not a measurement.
{"formula": "(NH4)2SO4", "space_group": "Pnma", "property": "refractive index and optical absorption", "method": {"name": "r²SCAN+rVV10 by independent particles, moved to HSE06's gap, without excitons, local fields, phonons or spin–orbit coupling", "program": "dft", "known_error": "In our tests on three crystals of molecules or rare-gas atoms the refractive index was 6 to 9% too high, partly because their relaxed cells are denser than the measured ones."}, "notes": ["The onsets rest on HSE06's gap, which is too narrow in such crystals, and leave out excitons, which lower a real edge and so take back much of that error, or reverse it. In our two tests, that gap lay 0.3 and 0.4 eV above the measured edge of absorption.", "The remaining notes are on the crystal's structure and ground state.", "A real form can lie above another if it is made at high pressure or temperature. DFT can also misrank two forms, as r²SCAN puts rutile above anatase, and hcp Co above bcc.", "In a crystal of molecules, the gap in r²SCAN+rVV10 was typically 35 to 45% narrower than by G₀W₀ in our tests."], "values": {"refractive_index_at_long_wavelengths": 1.54, "electronic_permittivity": 2.37, "refractive_index_at_589_nm": 1.55, "refractive_index_at_589_nm_by_polarisation": {"along a": 1.55, "along b": 1.54, "along c": 1.55}, "birefringence_at_long_wavelengths": 0.009, "birefringence_at_589_nm": 0.01, "abbe_number": 86, "onset_of_direct_absorption_at_1_per_μm_eV": 8.54, "onset_above_band_gap_eV": 1.39, "onset_of_direct_absorption_at_10_per_μm_eV": 9.2, "direct_absorption_at_589_nm_per_μm": 0, "efficiency_of_an_ideal_solar_cell_0.5_μm_thick_by_direct_absorption_percent": 0.0}, "measured": ["Measured: refractive index 1.521 (at 589 nm).", "Measured: refractive index 1.533 (mascagnite).", "Measured: refractive index 1.523 (mascagnite, at 589 nm, anisotropic crystal).", "Measured: refractive index 1.53 (at 500 nm)."], "structure": {"cell": {"a": 7.536, "b": 6.148, "c": 10.418}, "sites": [["N", "4c", 0.0761, 0.25, 0.2016], ["N", "4c", 0.3032, 0.25, 0.8997], ["H", "4c", 0.0543, 0.25, 0.2983], ["H", "4c", 0.1681, 0.25, 0.8835], ["H", "4c", 0.3725, 0.25, 0.8145], ["H", "4c", 0.4578, 0.25, 0.3494], ["H", "8d", 0.1514, 0.1157, 0.1787], ["H", "8d", 0.1625, 0.6153, 0.4524], ["S", "4c", 0.2506, 0.25, 0.5746], ["O", "4c", 0.2592, 0.25, 0.4322], ["O", "4c", 0.4318, 0.25, 0.6308], ["O", "8d", 0.1563, 0.0513, 0.6181]], "relaxed_in": "r²SCAN+rVV10", "starting_structure": "a measured one from the Crystallography Open Database"}, "ground_state": {"method": "r²SCAN+rVV10", "program": "dft", "energy_above_hull_meV_per_atom": 6, "magnetic_order": "none"}, "notes_on_the_results": {"notes": ["Every transition is moved up by 1.33 eV, which makes the least direct gap 7.15 eV, as in HSE06. That is also its band gap.", "The transition across r²SCAN+rVV10's least direct gap, at Γ, is forbidden or nearly so: its Kane energy 2|p|²/m is under 0.01 eV. The first transition at that point whose mean Kane energy is 1 eV or more lies 1.69 eV higher.", "Direct absorption that is under 1 per μm, but can still matter in a thick piece, begins at the least direct gap of 7.15 eV.", "Some polarisation reaches 1 per μm at 8.28 eV, and at 8.88 eV all of them do, a spread of 0.60 eV. By axis, it is first reached at 8.28 eV along a, 8.88 eV along b and 8.52 eV along c.", "Up to 14 eV, the mean ε₂, smoothed by 0.1 eV, has peaks of 2.6 at 11.0 eV and 2.5 at 13.8 eV.", "The remaining notes are on the crystal's structure and ground state.", "The crystal lies 6 meV per atom above another structure of this formula, a measured one (COD 9009883) in space group Pna2_1."]}, "run_times": {"this_property": ["HSE06 single point with band energies (60 atoms, 12 k-points, bands at 7 k-points): 17 s on 16 vCPUs (AMD EPYC).", "r²SCAN+rVV10 single point with independent-particle optics (60 atoms, 36 k-points, 18-point k-mesh for the optics, 232 bands, k·p interpolation between the k-points): 51 s on 16 vCPUs (Intel Xeon).", "r²SCAN+rVV10 single point with independent-particle optics (60 atoms, 36 k-points, 1 k-point for the optics, 97 empty bands): 19 s on 16 vCPUs (AMD EPYC).", "Together these used 23 vCPU-minutes."]}}